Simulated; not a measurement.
{"formula": "Hf3Rh2Ir", "space_group": "P-3m1", "property": "orbital make-up of the electronic states", "method": {"name": "r²SCAN, with Löwdin's projections of the states", "program": "our DFT code", "known_error": "In our tests on 61 crystals, our DFT code and VASP agreed within 0.05 eV on a centre and 1 point on a share nine times in ten, but another choice of orbitals often changes a share by 10 to 60% of itself, and typically moves a centre by 0.1 eV, or by 0.3 for an early metal's d and 0.7 for a metal's p."}, "notes": ["Our DFT code projects the states on free atoms' orbitals, made orthogonal by Löwdin's method, and our own script averages over energy, so counts and shares are approximate.", "A shell's centre is the mean energy of the middle 80% of its filled states, over all its element's atoms, and its marks are the means around their 10% and 90% points. Its count includes its share of the bonds, so a formally empty shell has one too.", "Energies are from the Fermi level, and states are counted down to −12 eV, or −17 for Hf 5d. A shell may have gaps between its marks, so its centre is a mean and needn't be a level. Weight in a distant band can pull a mark far out, and the centre too.", "Densities of states are of both spins, and are converged to about 5%, except beside narrow peaks and in dips. Those at the Fermi level are averaged over about 0.1 eV, so beside a steep edge they take in its tail.", "The rest of the states lies in shells that aren't named, such as most elements' outer s, or in no orbital, as between the atoms. Most metals' empty p shells aren't projected on, so their neighbours' counts and shares take in part of that weight.", "These states are calculated without spin–orbit coupling, which would split Hf 5d and Ir 5d."], "values": {"filled_shells": {"Hf 5d": {"electrons_per_atom": 2.9, "centre_eV": -3.47, "lower_mark_eV": -5.4, "upper_mark_eV": -0.7}, "Rh 4d": {"electrons_per_atom": 8.3, "centre_eV": -3.35, "lower_mark_eV": -5.0, "upper_mark_eV": -1.5}, "Ir 5d": {"electrons_per_atom": 7.9, "centre_eV": -3.83, "lower_mark_eV": -5.2, "upper_mark_eV": -2.1}}, "states_at_the_fermi_level_per_eV_per_atom": 0.82, "mean_states_per_eV_per_atom_in_ranges_from_the_fermi_level": {"−1.5 to 0 eV": 0.43, "−0.3 to 0 eV": 0.73, "0 to 0.3 eV": 0.86, "0 to 1.5 eV": 1.03}, "shares_at_the_fermi_level_percent": {"Hf 5d": 43, "Rh 4d": 28, "Ir 5d": 12, "the rest": 16}, "states_at_the_fermi_level_per_eV_per_atom_of_its_element": {"Hf 5d": 0.71, "Rh 4d": 0.69, "Ir 5d": 0.6}}, "structure": {"cell": {"a": 4.607, "c": 5.646}, "sites": [["Hf", "1a", 0, 0, 0], ["Hf", "2d", "1/3", "2/3", 0.3356], ["Rh", "2d", "1/3", "2/3", 0.8479], ["Ir", "1b", 0, 0, 0.5]], "relaxed_in": "r²SCAN", "starting_structure": "a calculated one from the Alexandria database"}, "ground_state": {"method": "r²SCAN", "program": "our DFT code", "energy_above_hull_meV_per_atom": 77, "magnetic_order": "none"}, "notes_on_the_results": {"notes": ["Within 1.5 eV of the Fermi level the density of states, per eV and atom and averaged over about 0.1 eV, is highest (1.35) at the upper end of that range. Within 1.5 eV of the Fermi level it is lowest (0.15) at −1.05 eV."]}, "run_times": {"this_property": ["Our DFT code, r²SCAN single point with density of states (6 atoms, 567 k-points, 3,468-point k-mesh for the density of states): 19 s on 16 vCPUs (AMD EPYC)."]}}